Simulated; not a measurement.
{"material": "amorphous SiO₂/largely crystalline HfO₂ with an oxide layer of 75% Po and 25% La", "family": "dipole layers between amorphous silica and largely crystalline hafnia", "design": {"dopant": "La", "codopant": "Po", "share": 75}, "added_cations_1e14_per_cm2": {"La": 1.81, "Po": 5.44}, "method": "Learned potentials made this structure. NEP89 quenched the two films, and PET-MAD relaxed them, and then, with every mass set to 25 u, melted the middle of the stack at 5000 K, held it at 3200 K for 4.5 ps, cooled it to 1400 K in 9 ps and then to 100 K, and relaxed it. r²SCAN at 500 eV (PAW, Γ point, dipole correction) then relaxed it for up to 12 steps, towards 0.12 eV/Å. Atoms tagged 0 stayed where the potentials put them, and those tagged 2 moved as one body. The undoped stacks' and crystalline oxides' values were calculated beforehand in the DFT code, with the same PAW files. A threshold shift is the vacuum step of a blank, which is the same stack with a layer of HfO₂, less this stack's.", "check_against_measurements": "This method missed its check: for six elements, differences between mean shifts were 0.32 V off, where 0.25 was allowed and predicting no change gives 0.44. That supports a large change's direction, and not its size. The other quantities are unchecked. No measured shift was compared for Po.", "limits": "There is no silicon channel, gate metal or fixed charge, and the layer was put at the interface by hand. The potentials have no explicit long-range electrostatics. PET-MAD's energies favour large dipoles more than r²SCAN's do, so it probably exaggerates differences between layers. The slab's free faces can set its gap. The melt's height is fixed by an assumed volume for each oxide, which the added thickness mostly repeats.", "note": "This is one small glass. Its step scatters from glass to glass by 0.6 to 1.2 V, depending on the layer, so only the mean of many is a prediction. A state's shares are as the DFT code divides it among the atoms, and another division would give other shares.", "zero_of_the_shifts": "The blank only adds HfO₂ to HfO₂, which should shift nothing, yet its vacuum step lies 0.26 ± 0.05 V from that of the stack with no layer, for an unknown cause. So the zero of these shifts is unsure by about that much, and those from the blank were mostly more negative than the measured ones.", "threshold_shift_of_all_cells_V": {"mean": -0.697, "standard_error": 0.066, "cells": 127, "mean_from_the_stack_with_no_layer": -0.438}, "r2SCAN": {"vacuum_step_hafnia_less_silica_eV": -0.176, "slab_gap_eV": 2.611, "highest_filled_state_shares": {"O": 0.96, "Si": 0.0, "Hf": 0.04, "La": 0.0, "Po": 0.0}, "lowest_empty_state_shares": {"O": 0.46, "Si": 0.01, "Hf": 0.02, "La": 0.01, "Po": 0.5}, "threshold_shift_V": -1.527, "largest_force_left_eV_per_angstrom": 0.086, "dopants": {"La": {"effective_coordination_number": 5.2, "oxygen_bond_angstrom": 2.412, "share_of_its_oxygens_on_Si": 0.5, "share_of_its_oxygens_on_Hf": 0.4}, "Po": {"effective_coordination_number": 3.87, "oxygen_bond_angstrom": 2.096, "share_of_its_oxygens_on_Si": 0.42, "share_of_its_oxygens_on_Hf": 0.67}}, "Si_O_Si_bridges": 39, "oxygens_on_one_Si": 18, "O_O_bonds": 0}, "structure_from_the_learned_potentials": {"cell_angstrom": [10.5, 10.5, 30.0], "elements": "O O O O O Si Si Si Si O Si Si O O O O O O O O Si Si O O Si Si O O O O Si O O Si Si O O Si O O Si Si Si Si O Si O O O O O O Si Si O O O Si O O O O O Si O O O O O Si O O Hf O Hf Hf Hf Hf O O O O O O O O O O O Hf O O O O O O O O O O O O O O Hf Hf Hf O O O O O Hf Hf Hf O O O O O Hf Hf Hf Hf Hf Hf O Hf O Hf Hf O O O O O Hf Hf O O Hf O O O O O O La O O O O O O O Po O Po Po Po Po O Po O La O O", "tags": "01101001111001001110010101100011110000111111101110000111000000000011100122111121112121122122212112121221121221212121121212212222112211112122211211111111111111111111111", "positions_angstrom": [[1.5, 6.109, 8.762], [9.296, 1.499, 12.098], [6.247, 6.882, 13.73], [9.453, 1.032, 5.435], [10.311, 3.366, 15.317], [4.208, 8.184, 6.44], [9.647, 2.476, 6.23], [0.594, 7.976, 17.735], [1.803, 9.944, 10.279], [9.296, 0.635, 19.794], [7.202, 4.532, 9.741], [3.072, 6.487, 8.629], [7.533, 4.379, 8.131], [8.216, 3.434, 10.491], [8.498, 3.562, 5.816], [2.8, 2.696, 7.754], [2.015, 1.049, 9.909], [0.4, 3.369, 11.087], [4.963, 5.358, 12.107], [9.347, 2.106, 7.793], [7.524, 4.675, 6.545], [9.382, 3.06, 11.569], [7.769, 8.031, 7.874], [1.394, 5.614, 11.976], [6.704, 9.218, 7.904], [0.427, 7.331, 9.042], [6.147, 9.369, 13.362], [3.265, 4.152, 5.67], [8.193, 6.123, 6.16], [9.105, 8.671, 5.634], [8.923, 3.594, 14.479], [0.244, 6.138, 14.421], [9.221, 0.368, 9.888], [7.58, 1.589, 16.05], [9.963, 10.041, 5.946], [0.976, 9.902, 5.427], [5.645, 8.907, 6.719], [2.952, 1.328, 8.619], [5.636, 0.393, 11.236], [9.099, 3.969, 12.906], [4.364, 4.937, 10.669], [5.237, 5.65, 13.664], [9.599, 0.033, 11.423], [1.749, 4.004, 11.816], [10.016, 7.088, 10.322], [2.338, 2.895, 6.198], [8.737, 9.322, 12.003], [3.874, 6.401, 10.061], [7.382, 5.987, 10.393], [3.351, 7.867, 7.793], [0.69, 3.065, 6.065], [9.98, 10.101, 7.569], [4.397, 5.188, 6.308], [4.81, 10.218, 10.066], [5.85, 9.113, 9.366], [3.044, 3.99, 10.775], [5.934, 4.643, 6.105], [2.359, 10.478, 6.042], [3.961, 5.355, 7.876], [3.424, 9.337, 5.62], [2.252, 0.192, 7.674], [2.692, 1.472, 5.447], [4.458, 0.77, 8.882], [8.807, 7.499, 6.767], [10.143, 7.243, 7.63], [4.354, 6.725, 5.693], [1.248, 8.742, 9.348], [5.593, 4.155, 9.923], [2.166, 3.302, 13.181], [9.003, 0.622, 8.35], [7.481, 0.161, 7.92], [3.389, 9.556, 10.644], [3.982, 5.04, 24.144], [5.132, 3.289, 24.569], [2.385, 8.525, 20.416], [2.435, 1.669, 20.397], [5.41, 9.864, 19.221], [4.963, 2.566, 18.169], [10.382, 3.298, 24.573], [1.563, 9.021, 18.555], [6.978, 6.644, 20.107], [3.992, 3.103, 19.969], [2.69, 3.296, 24.52], [4.247, 0.978, 13.97], [5.453, 5.04, 22.755], [0.411, 3.814, 18.152], [1.319, 8.056, 13.108], [5.452, 8.542, 22.753], [10.379, 10.297, 24.568], [2.036, 7.03, 14.781], [7.937, 10.296, 24.518], [7.979, 8.546, 22.561], [5.453, 1.543, 22.75], [6.736, 3.299, 21.008], [2.687, 10.293, 24.515], [1.717, 10.344, 20.959], [3.754, 5.907, 14.386], [2.731, 1.548, 22.56], [1.213, 8.047, 16.241], [2.73, 8.547, 22.556], [0.819, 6.448, 18.23], [5.129, 10.292, 24.565], [5.127, 6.79, 24.568], [1.47, 6.848, 20.921], [6.591, 4.839, 16.613], [1.318, 10.298, 23.042], [7.634, 1.457, 20.432], [7.98, 5.044, 22.563], [10.378, 6.794, 24.569], [6.322, 1.266, 18.842], [7.935, 6.799, 24.518], [4.253, 8.409, 19.996], [6.571, 3.292, 23.043], [9.938, 1.864, 18.419], [1.321, 3.299, 23.044], [3.814, 0.752, 19.178], [9.65, 5.504, 20.293], [7.982, 1.548, 22.562], [6.503, 10.3, 20.909], [7.939, 3.296, 24.52], [7.887, 4.777, 20.07], [3.98, 8.541, 24.141], [9.23, 8.545, 24.146], [0.977, 5.12, 19.821], [6.567, 6.792, 23.044], [9.233, 5.044, 24.147], [2.686, 6.797, 24.511], [3.985, 1.542, 24.144], [5.93, 4.426, 18.782], [2.64, 0.222, 17.365], [6.568, 10.293, 23.043], [0.202, 8.547, 22.756], [3.416, 8.668, 14.524], [1.985, 5.166, 16.022], [3.552, 1.973, 16.844], [8.586, 3.003, 19.326], [9.234, 1.547, 24.147], [7.737, 7.37, 18.358], [0.203, 1.551, 22.757], [2.731, 5.042, 22.558], [1.316, 6.796, 23.04], [9.499, 8.19, 17.851], [6.482, 6.83, 16.777], [0.201, 5.046, 22.754], [5.638, 4.325, 14.53], [1.792, 0.314, 15.519], [8.17, 4.768, 15.295], [6.928, 7.832, 11.592], [8.061, 2.224, 14.596], [0.712, 10.158, 11.488], [6.751, 9.053, 18.049], [6.646, 0.399, 15.47], [2.975, 5.525, 19.135], [4.55, 4.328, 16.864], [8.882, 1.211, 16.891], [6.175, 0.826, 13.267], [4.245, 9.607, 17.289], [2.52, 10.308, 13.743], [3.397, 3.755, 15.243], [4.53, 5.107, 20.225], [10.426, 5.062, 16.553], [1.388, 1.321, 18.637], [10.324, 6.804, 12.474], [6.653, 2.727, 16.761], [5.667, 8.694, 15.67], [8.154, 5.345, 17.978], [1.328, 3.306, 20.822]]}, "structure_after_r2SCAN": {"cell_angstrom": [10.5, 10.5, 30.0], "elements": "O O O O O Si Si Si Si O Si Si O O O O O O O O Si Si O O Si Si O O O O Si O O Si Si O O Si O O Si Si Si Si O Si O O O O O O Si Si O O O Si O O O O O Si O O O O O Si O O Hf O Hf Hf Hf Hf O O O O O O O O O O O Hf O O O O O O O O O O O O O O Hf Hf Hf O O O O O Hf Hf Hf O O O O O Hf Hf Hf Hf Hf Hf O Hf O Hf Hf O O O O O Hf Hf O O Hf O O O O O O La O O O O O O O Po O Po Po Po Po O Po O La O O", "tags": "01101001111001001110010101100011110000111111101110000111000000000011100122111121112121122122212112121221121221212121121212212222112211112122211211111111111111111111111", "positions_angstrom": [[1.5, 6.109, 8.762], [9.266, 1.444, 12.103], [6.195, 6.752, 13.721], [9.453, 1.032, 5.435], [10.308, 3.265, 15.373], [4.208, 8.184, 6.44], [9.647, 2.476, 6.23], [0.589, 7.841, 17.768], [1.788, 9.938, 10.275], [9.269, 0.528, 19.86], [7.197, 4.496, 9.747], [3.072, 6.487, 8.629], [7.533, 4.379, 8.131], [8.208, 3.403, 10.508], [8.498, 3.562, 5.816], [2.8, 2.696, 7.754], [2.001, 1.041, 9.901], [0.384, 3.321, 11.124], [4.904, 5.203, 12.121], [9.347, 2.106, 7.793], [7.524, 4.675, 6.545], [9.363, 3.005, 11.593], [7.769, 8.031, 7.874], [1.443, 5.53, 12.039], [6.704, 9.218, 7.904], [0.425, 7.327, 9.048], [6.055, 9.277, 13.385], [3.265, 4.152, 5.67], [8.193, 6.123, 6.16], [9.105, 8.671, 5.634], [8.931, 3.484, 14.528], [0.153, 6.04, 14.448], [9.225, 0.35, 9.882], [7.569, 1.462, 16.075], [9.963, 10.041, 5.946], [0.976, 9.902, 5.427], [5.645, 8.907, 6.719], [2.952, 1.328, 8.619], [5.608, 0.36, 11.27], [9.093, 3.886, 12.952], [4.342, 4.864, 10.65], [5.187, 5.51, 13.676], [9.569, -0.015, 11.418], [1.77, 3.912, 11.823], [10.051, 7.067, 10.35], [2.338, 2.895, 6.198], [8.685, 9.286, 11.985], [3.865, 6.351, 10.072], [7.364, 5.942, 10.423], [3.351, 7.867, 7.793], [0.69, 3.065, 6.065], [9.98, 10.101, 7.569], [4.397, 5.188, 6.308], [4.801, 10.211, 10.068], [5.846, 9.112, 9.36], [3.02, 3.913, 10.723], [5.934, 4.643, 6.105], [2.359, 10.478, 6.042], [3.961, 5.355, 7.876], [3.424, 9.337, 5.62], [2.252, 0.192, 7.674], [2.692, 1.472, 5.447], [4.458, 0.77, 8.882], [8.807, 7.499, 6.767], [10.143, 7.243, 7.63], [4.354, 6.725, 5.693], [1.238, 8.742, 9.332], [5.589, 4.109, 9.903], [2.227, 3.213, 13.174], [9.003, 0.622, 8.35], [7.481, 0.161, 7.92], [3.377, 9.546, 10.63], [3.968, 4.934, 24.214], [5.118, 3.183, 24.638], [2.347, 8.425, 20.498], [2.418, 1.553, 20.48], [5.387, 9.744, 19.281], [4.958, 2.452, 18.227], [10.368, 3.193, 24.642], [1.545, 8.897, 18.586], [6.955, 6.501, 20.107], [4.009, 2.957, 20.056], [2.676, 3.191, 24.589], [4.152, 0.852, 14.006], [5.438, 4.935, 22.824], [0.378, 3.702, 18.203], [1.249, 7.97, 13.118], [5.437, 8.436, 22.822], [10.364, 10.192, 24.637], [1.976, 6.875, 14.785], [7.922, 10.19, 24.588], [7.964, 8.44, 22.63], [5.439, 1.438, 22.819], [6.71, 3.194, 21.067], [2.673, 10.188, 24.585], [1.684, 10.24, 21.022], [3.724, 5.796, 14.406], [2.717, 1.443, 22.63], [1.184, 7.887, 16.261], [2.715, 8.442, 22.625], [0.818, 6.318, 18.268], [5.115, 10.187, 24.635], [5.112, 6.685, 24.637], [1.451, 6.736, 20.974], [6.578, 4.71, 16.646], [1.303, 10.193, 23.112], [7.603, 1.346, 20.5], [7.966, 4.939, 22.633], [10.364, 6.689, 24.638], [6.298, 1.142, 18.883], [7.921, 6.693, 24.588], [4.205, 8.307, 20.041], [6.556, 3.187, 23.112], [9.904, 1.746, 18.481], [1.306, 3.193, 23.114], [3.785, 0.636, 19.239], [9.651, 5.377, 20.329], [7.968, 1.442, 22.631], [6.464, 10.198, 20.96], [7.925, 3.19, 24.589], [7.886, 4.654, 20.146], [3.966, 8.436, 24.211], [9.216, 8.44, 24.216], [0.99, 5.009, 19.893], [6.552, 6.687, 23.113], [9.219, 4.939, 24.217], [2.672, 6.692, 24.581], [3.971, 1.436, 24.213], [5.918, 4.29, 18.826], [2.61, 0.124, 17.46], [6.554, 10.188, 23.112], [0.187, 8.442, 22.826], [3.354, 8.539, 14.57], [1.952, 5.056, 16.03], [3.527, 1.881, 16.888], [8.546, 2.887, 19.36], [9.22, 1.442, 24.217], [7.72, 7.232, 18.379], [0.189, 1.446, 22.826], [2.717, 4.937, 22.628], [1.301, 6.691, 23.109], [9.49, 8.043, 17.858], [6.466, 6.697, 16.794], [0.187, 4.941, 22.824], [5.602, 4.191, 14.538], [1.75, 0.196, 15.611], [8.161, 4.649, 15.339], [6.87, 7.785, 11.639], [8.063, 2.11, 14.628], [0.689, 10.12, 11.483], [6.715, 8.902, 18.11], [6.632, 0.271, 15.491], [2.987, 5.347, 19.216], [4.533, 4.225, 16.894], [8.859, 1.087, 16.938], [6.07, 0.724, 13.326], [4.228, 9.527, 17.326], [2.445, 10.17, 13.847], [3.361, 3.639, 15.324], [4.531, 4.942, 20.302], [10.388, 4.948, 16.642], [1.364, 1.228, 18.71], [10.338, 6.658, 12.47], [6.626, 2.594, 16.781], [5.615, 8.569, 15.733], [8.168, 5.214, 17.992], [1.323, 3.195, 20.883]]}, "run_times": ["melt and quench of 2 cells with the learned potential PET-MAD, 64 runs (167 atoms): 2,121 to 5,614 s each on 4 vCPUs (AMD EPYC, Intel Xeon).", "r²SCAN relaxation, 128 runs (167 atoms): 525 to 2,650 s each on 16 vCPUs (AMD EPYC, Intel Xeon).", "HSE06 single point, 4 runs (167 atoms): 605 to 1,013 s each on 16 vCPUs (AMD EPYC)."]}